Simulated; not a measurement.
{"material": "amorphous Ti₃₈Zr₂₈Y₂₁Lu₁₃ oxide", "nominal_atomic_percent": {"Lu": 4.59, "O": 64.66, "Ti": 13.43, "Y": 7.42, "Zr": 9.89}, "how_its_cells_were_made": "The learned potential PET-MAD-S 1.6 cooled 6 melts of about 100 atoms (starting temperature 3700 to 4500 K) at 81 to 98 K/ps, with its pressure corrected to DFT's, to 45% of their starting temperature, and then to 300 K in a few ps. VASP, in r²SCAN+rVV10 without spin, then relaxed each glass's atoms and volume at 0 K. Springs kept the hot anions from pairing. So fast a quench leaves more disorder than a real glass has, and the composition may really crystallise or unmix.", "cell": "Number 2 of 6. One cell's values scatter about the glass's.", "atoms_in_the_cell": {"Lu": 4, "O": 66, "Ti": 14, "Y": 8, "Zr": 10}, "structure": {"method": "A learned potential's quench, last relaxed in r²SCAN+rVV10 by our DFT code.", "cubic_cell_side_angstrom": 10.731, "positions_angstrom": {"Lu": [[9.3, 7.4, 4.12], [0.33, 1.58, 0.09], [4.75, 9.78, 5.58], [1.28, 10.19, 5.7]], "O": [[2.05, 5.64, 5.46], [4.11, 6.71, 4.08], [6.56, 5.45, 5.77], [9.93, 10.58, 6.18], [0.24, 8.0, 5.35], [9.36, 0.12, 0.82], [6.41, 8.6, 1.67], [5.77, 4.82, 3.21], [4.03, 10.66, 0.64], [7.41, 6.75, 3.35], [10.56, 0.2, 9.2], [3.32, 0.52, 6.33], [6.47, 7.4, 9.23], [4.91, 6.39, 0.72], [7.8, 0.74, 7.25], [6.96, 0.02, 5.0], [2.69, 0.73, 9.41], [1.48, 9.66, 3.47], [1.55, 7.83, 0.11], [1.6, 1.68, 4.99], [5.77, 4.89, 9.01], [10.16, 3.23, 9.72], [7.3, 10.01, 10.29], [2.26, 6.05, 2.19], [8.77, 9.08, 8.05], [8.31, 6.03, 7.98], [5.75, 8.64, 4.09], [8.21, 8.0, 5.91], [7.59, 3.06, 4.34], [2.97, 1.6, 2.24], [5.82, 1.78, 0.12], [2.94, 8.59, 5.87], [6.59, 0.52, 2.25], [0.33, 5.34, 0.38], [5.13, 2.11, 4.65], [7.47, 4.17, 10.42], [4.2, 2.97, 9.43], [8.09, 2.48, 1.63], [8.74, 6.31, 0.2], [10.63, 2.91, 1.68], [6.11, 9.12, 7.06], [3.18, 3.67, 6.76], [2.06, 2.82, 0.07], [8.7, 9.33, 3.35], [1.26, 9.13, 7.76], [10.52, 7.73, 2.28], [5.42, 1.99, 7.43], [2.94, 5.46, 10.2], [3.89, 10.61, 3.72], [8.1, 1.65, 9.65], [1.29, 10.45, 0.97], [8.82, 4.68, 2.69], [4.32, 3.6, 1.17], [10.11, 0.93, 3.47], [9.08, 5.5, 5.13], [10.13, 8.41, 10.04], [3.6, 8.4, 1.84], [3.49, 8.59, 9.16], [4.5, 6.73, 7.07], [9.87, 3.0, 5.84], [7.78, 3.29, 7.41], [1.21, 2.53, 7.73], [10.62, 4.98, 7.3], [0.52, 4.03, 3.86], [3.11, 3.56, 4.02], [1.63, 6.6, 8.14]], "Ti": [[10.51, 7.08, 0.6], [2.97, 10.24, 2.18], [8.97, 4.58, 6.65], [7.45, 5.92, 9.62], [3.69, 1.79, 0.22], [4.55, 4.74, 10.44], [7.59, 1.0, 0.58], [2.95, 6.91, 0.82], [2.96, 7.66, 7.57], [9.03, 9.83, 9.65], [7.39, 5.06, 4.06], [6.91, 9.69, 3.12], [8.24, 9.93, 6.33], [3.25, 1.72, 4.25]], "Y": [[4.3, 5.02, 5.39], [1.21, 4.44, 9.12], [5.41, 8.95, 10.5], [1.95, 3.84, 2.13], [9.72, 1.79, 7.81], [2.05, 7.33, 4.12], [10.38, 7.51, 7.38], [5.94, 2.67, 2.54]], "Zr": [[9.22, 4.18, 0.74], [1.69, 9.63, 9.64], [6.55, 7.23, 7.1], [9.64, 2.87, 3.6], [6.77, 1.9, 5.89], [1.29, 3.79, 5.74], [10.42, 10.07, 2.45], [5.49, 7.03, 2.74], [3.25, 1.93, 7.74], [6.43, 2.79, 9.05]]}}, "density": {"method": "The volume that VASP's r²SCAN+rVV10 gave after the learned potential's quench.", "known_error": "It was 4% from the measured density (root mean square) in 45 oxide glasses and dense films.", "g_per_cm3": 5.44}, "thermal_conductivity": {"method": "Calculated by the harmonic theory of Allen and Feldman, in r²SCAN+rVV10 without spin, by our plane-wave PAW DFT code. That relaxed the cell's atoms again at its volume, to 0.003 eV/Å, and found its force constants by perturbation theory, at 500 eV and Γ. They were interpolated to 4×4×4 wavevectors, with the long-ranged forces of the Born charges. A mode's diffusivity sums its couplings to the others by the heat flux, and we gave that sum's delta function a Gaussian's standard deviation of 1.1 meV, which is four spacings of the lower half of the modes. The modes have Bose–Einstein statistics, and the structure is frozen at every temperature. Anharmonicity, the long free paths of sound waves, any electrons' heat and a film's interfaces are left out.", "known_error": "It usually reads low, and it failed its check on films. For about 55 bulk oxide glasses at room temperature, it gave a median 0.8 of the measured value, and 0.65 to 1.1 for eight in ten. About a quarter of those were measured as diffusivities, which we multiplied by our own heat capacities. For 19 oxide and nitride films the median was 0.8 too, but that range was 0.5 to 1.6, and it predicted the changes between one laboratory's films no better than assuming none. In–Zn and In–Ga–Zn oxides read 0.45 to 0.75, and no oxide of Hf or Zr could be checked. Other temperatures are nearly unchecked, and the cold values can be much lower still, as Si₃N₄'s was at 100 K.", "at_300_k_w_per_m_k": 1.05, "along_x_y_and_z_at_300_k_w_per_m_k": [1.09, 1.04, 1.01], "by_temperature_w_per_m_k": {"100 K": 0.505, "150 K": 0.713, "200 K": 0.863, "250 K": 0.97, "300 K": 1.05, "400 K": 1.14, "500 K": 1.19, "600 K": 1.22}}, "dielectric_response": {"method": "Perturbation theory in r²SCAN+rVV10 by our DFT code, on a shifted 2×2×2 mesh, with the ions' part from the harmonic modes at Γ. One soft mode can dominate that part in a cell.", "known_error": "These weren't themselves checked against measurements. In 356 oxide cells both constants were a median 2% above those of a method in VASP, whose static constant erred by about 25% against measured oxides. That one was 1.6 to 1.8 times too high for five of nine films with much La or Zr, and only 0.4 to 0.6 of the four highest measured constants, those of Nb₂O₅, SrTa₂O₆, LaLuO₃ and a bismuth borate.", "electronic_dielectric_constant": 4.82, "static_dielectric_constant": 26.8, "mean_born_charges_e": {"Lu": 4.02, "O": -2.54, "Ti": 4.8, "Y": 4.07, "Zr": 5.15}}, "run_times": ["r²SCAN+rVV10 relaxation, perturbation theory with a field and Allen–Feldman sums in our DFT code (102 atoms): 617 s on 16 vCPUs (AMD EPYC)."]}